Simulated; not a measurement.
{"formula": "Cd2Sn2AsP3", "space_group": "C2", "property": "point defect", "of": {"defect": "In on Cd's site"}, "method": {"name": "r²SCAN+rVV10 supercell at one k-point, searched from several starting structures in PBEsol, corrected for its size, and set against HSE06's band edges", "program": "VASP 6.6.1, with our DFT code for the band edges and the permittivity, and pydefect 0.10.1 for the correction"}, "notes": ["Charges from +1 to −1 were calculated, in a supercell of 48 atoms whose images lie 11.1 Å apart. There, at one mean-value k-point, away from Γ, VASP relaxed eleven defect structures with PBEsol, and then, with r²SCAN+rVV10, the best at each charge that the defect held. A relaxation stops, often at its first step in the second functional, once it is predicted to gain under 4 meV more in the first or 8 meV in the second, and that gain is counted. One that runs out of steps may have up to 50 meV left. The size correction (after Kumagai and Oba) uses a static permittivity of 13.9 to 14.3 by axis.", "Only the nearest neighbours are listed, so longer bonds may be left out."], "caution": "Some of these results are doubtful; see the notes after them.", "structure": {"cell": {"a": 13.079, "b": 5.939, "c": 5.977, "beta": 116.97}, "sites": [["Cd", "4c", 0.1297, 0, 0.8697], ["Sn", "4c", 0.1256, 0.511, 0.3785], ["As", "2a", 0, 0.2561, 0], ["P", "2b", 0, 0.751, 0.5], ["P", "4c", 0.2505, 0.2596, 0.7409]], "relaxed_in": "r²SCAN+rVV10", "starting_structure": "a calculated one from the Open Quantum Materials Database"}, "values": {"host_band_gap_eV": 0.97, "stable_charges": [1, 0], "transition_levels": [{"charges": "+1/0", "above_valence_band_eV": 0.96, "below_conduction_band_eV": 0.01, "kind": "shallow donor"}], "formation_energy_with_fermi_level_at_valence_band_top_eV": {"+1": -0.55, "0": 0.41}, "formation_energy_with_fermi_level_in_mid_gap_eV": -0.06, "growth_for_these_energies": {"favours_the_defect": "most", "chemical_potentials_from_elements_at_0_K_eV": {"In": -0.64, "Cd": -0.44}, "in_equilibrium_with": ["solid CdSnAs₂ from the Materials Project", "solid CdSnP₂ from the Materials Project", "solid SnAs from the Materials Project", "solid InP from the Materials Project"]}}, "ground_state": {"method": "r²SCAN+rVV10", "program": "our DFT code", "energy_above_hull_meV_per_atom": 2, "magnetic_order": "none"}, "notes_on_the_results": {"notes": ["Aligned by the mean electrostatic potential, HSE06's valence-band top lies 0.22 eV below r²SCAN+rVV10's, and its conduction-band bottom 0.16 eV above r²SCAN+rVV10's, whose gap is 0.59 eV with the supercell's settings. These values leave out spin–orbit coupling, which narrows the ground state's gap by 0.02 eV. Unless it is said below, a deep level stays put while those edges move, so its depth changes by that edge's shift.", "The level (+1/0) is shallow: no deeper state of its electron was found by a search that began in PBEsol, and a hydrogen-like model with a calculated band mass of 0.082 free-electron masses binds it by under 0.01 eV.", "At a charge of +1, it has 3 P at 2.57 Å and 1 As at 2.63 Å, where Cd had 3 P at 2.56 Å and 1 As at 2.64 Å.", "These energies put the crystal 2 meV per atom above its competing phases of other formulas, which is within the functional's error, so it is taken as level with them, which narrows the chemical potentials' range or fixes them.", "With the Fermi level at the valence-band top, the formation energy is 3.08 eV at a charge of −1. By these runs that charge is never stable, and in a larger cell the defect may not keep it.", "With the Fermi level less than 0.55 eV above the valence-band top its energy is below zero, so it would form until it had pushed the Fermi level back.", "The remaining notes are on the crystal's structure and ground state.", "At its size, the gap in r²SCAN+rVV10 is typically 20 to 40% too narrow, by our tests, and can be under half the real one."], "on_the_method": {"known_error": "Twenty donors' levels were 0.15 eV from measured ones on average, but the seven deeper than 0.1 eV were 0.4 off and the worst 1.4; formation energies were 0.5 eV off for Schottky and Frenkel pairs, nearly all in halides, and a like calculation of neutral oxygen vacancies was 0.8 eV off."}}, "run_times": {"this_property": ["Our DFT code, r²SCAN single point, 2 runs (8 atoms): 12 s (48 k-points) and 27 s (200 k-points) on 4 vCPUs.", "Our DFT code, r²SCAN single point with band energies, 2 runs (8 atoms, 128 k-points): 17 s (bands at 5 k-points) and 34 s (bands at 194 k-points) on 4 vCPUs (Intel Xeon 6975P-C).", "Our DFT code, HSE06 single point (8 atoms, 75 k-points): 68 s on 16 vCPUs (AMD EPYC).", "Our DFT code, r²SCAN single point with band energies (8 atoms, 5×5×5 k-mesh, bands at 4 k-points): 10 s on 4 vCPUs (Intel Xeon 6975P-C).", "Our DFT code, r²SCAN DFPT Γ-point phonons, permittivity and Born charges with their ground state (8 atoms, 200 k-points, further k-points of its own for the field's response): 20 min on 4 vCPUs (Intel Xeon Platinum 8259CL).", "pydefect, finite-size charge corrections, 13 runs: 2 to 5 s each on 4 vCPUs, summing to 49 s.", "Its runs, timed or not, include those on the perfect crystal, and any on an element, but not those behind its hull of competing phases."]}}